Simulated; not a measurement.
{"formula": "Y4PNSe2", "space_group": "P2/m", "property": "orbital make-up of the electronic states", "method": {"name": "r²SCAN, with Löwdin's projections of the states", "program": "our DFT code", "known_error": "In our tests on 61 crystals, our DFT code and VASP agreed within 0.05 eV on a centre and 1 point on a share nine times in ten, but another choice of orbitals often changes a share by 10 to 60% of itself, and typically moves a centre by 0.1 eV, or by 0.3 for an early metal's d and 0.7 for a metal's p."}, "notes": ["Our DFT code projects the states on free atoms' orbitals, made orthogonal by Löwdin's method, and our own script averages over energy, so counts and shares are approximate.", "A shell's centre is the mean energy of the middle 80% of its filled states, over all its element's atoms, and its marks are the means around their 10% and 90% points. Its count includes its share of the bonds, so a formally empty shell has one too.", "What a shell has below the lowest energy that is counted, as in the 2s bands of N, O and F, is left out, so its count can be short.", "Energies are from the Fermi level, and states are counted down to −12 eV. A shell may have gaps between its marks, so its centre is a mean and needn't be a level. Weight in a distant band can pull a mark far out, and the centre too.", "Densities of states are of both spins, and are converged to about 5%, except beside narrow peaks and in dips. Those at the Fermi level are averaged over about 0.1 eV, so beside a steep edge they take in its tail.", "The rest of the states lies in shells that aren't named, such as most elements' outer s, or in no orbital, as between the atoms. Most metals' empty p shells aren't projected on, so their neighbours' counts and shares take in part of that weight.", "The d shell of Y is wide enough to take in part of the neighbours' states, so its weight in the filled states and at the Fermi level can be too high.", "These states are calculated without spin–orbit coupling, which would split Se 4p."], "structure": {"cell": {"a": 6.706, "b": 3.857, "c": 6.938, "beta": 108.67}, "sites": [["Y", "2m", 0.2818, 0, 0.7924], ["Y", "2n", 0.261, 0.5, 0.2152], ["P", "1a", 0, 0, 0], ["N", "1e", 0.5, 0.5, 0], ["Se", "1f", 0, 0.5, 0.5], ["Se", "1g", 0.5, 0, 0.5]], "relaxed_in": "r²SCAN", "starting_structure": "a calculated one from the Alexandria database"}, "values": {"filled_shells": {"Y 4d": {"electrons_per_atom": 1.8, "centre_eV": -3.37, "lower_mark_eV": -6.4, "upper_mark_eV": -0.4}, "P 3p": {"electrons_per_atom": 3.9, "centre_eV": -3.41, "lower_mark_eV": -4.8, "upper_mark_eV": -2.6}, "N 2p": {"electrons_per_atom": 4.2, "centre_eV": -3.63, "lower_mark_eV": -4.4, "upper_mark_eV": -3.1}, "Se 4p": {"electrons_per_atom": 4.7, "centre_eV": -4.45, "lower_mark_eV": -5.8, "upper_mark_eV": -2.9}}, "states_at_the_fermi_level_per_eV_per_atom": 0.3, "mean_states_per_eV_per_atom_in_ranges_from_the_fermi_level": {"−1.5 to 0 eV": 0.17, "−0.3 to 0 eV": 0.32, "0 to 0.3 eV": 0.26, "0 to 1.5 eV": 0.39}, "shares_at_the_fermi_level_percent": {"Y 4d": 84, "Se 4p": 6, "P 3p": 3, "N 2p": 2, "the rest": 5}, "states_at_the_fermi_level_per_eV_per_atom_of_its_element": {"Y 4d": 0.51, "P 3p": 0.068, "N 2p": 0.052, "Se 4p": 0.073}}, "ground_state": {"method": "r²SCAN", "program": "our DFT code", "energy_above_hull_meV_per_atom": 88, "magnetic_order": "none"}, "notes_on_the_results": {"notes": ["Within 1.5 eV of the Fermi level the density of states, per eV and atom and averaged over about 0.1 eV, is highest (0.63) at +1.35 eV. Unaveraged, it is under 0.002, as in a gap or a very light band, from about −1.86 to −1.46 eV."]}, "run_times": {"this_property": ["Our DFT code, r²SCAN single point with density of states (8 atoms, 324 k-points, 1,870-point k-mesh for the density of states): 18 s on 16 vCPUs (AMD EPYC)."]}}